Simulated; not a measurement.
{"formula": "Cs2AgCrI6", "space_group": "Fm-3m", "property": "altermagnetism and spin splitting", "method": {"name": "r²SCAN+U+rVV10 (U = 1 eV on Cr)", "program": "dft", "known_error": "Its classing of a given order agreed with a second analysis for all 137 antiferromagnets in our tests, so it is as sure as the calculated order and structure."}, "notes": ["The values leave out spin–orbit coupling.", "The remaining notes are on the crystal's structure and ground state.", "In our tests on five chlorides and bromides, the gap in r²SCAN with a U was up to 1.5 eV too narrow.", "With spin–orbit coupling a gap in r²SCAN+U+rVV10 is usually too narrow, so it needn't be nearer the real one than the gap without.", "r²SCAN+U+rVV10 can choose the wrong magnetic order, or give one to a crystal that really has none."], "caution": "The crystal's structure or ground state is in some doubt; see the notes after the results.", "values": {"is_altermagnet": false, "largest_spin_moment_within_a_sphere_μB": 3.34}, "structure": {"cell": {"a": 11.494}, "sites": [["Cs", "8c", 0.25, 0.25, 0.25], ["Ag", "4a", 0, 0, 0], ["Cr", "4b", 0.5, 0.5, 0.5], ["I", "24e", 0.2585, 0, 0]], "relaxed_in": "r²SCAN+U+rVV10 (U = 1 eV on Cr)", "starting_structure": "a calculated one from the Alexandria database"}, "ground_state": {"method": "r²SCAN+U+rVV10", "program": "dft", "energy_above_hull_meV_per_atom": 25, "magnetic_order": "antiferromagnetic"}, "notes_on_the_results": {"notes": ["In the calculated order, spins are opposed in 2/3 of the Cr–Cr pairs at 8.13 Å and in none at 11.49 Å. The real crystal's pattern can be another.", "It isn't an altermagnet, since a translation takes one spin's atoms to the other's, which makes the two spins' bands the same at every k-point. None of the orders that were searched is one.", "The remaining notes are on the crystal's structure and ground state.", "In its magnetic order, a distortion strains the crystal by up to 0.4% and shifts atoms by up to 0.02 Å, which is averaged out in the structure that is given.", "The ground state's band edges weren't searched for again with spin–orbit coupling, so its gap with that may be too wide."]}}